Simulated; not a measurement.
{"formula": "C24H22I6S6", "space_group": "P-1", "property": "spin–orbit splittings at the band edges", "method": {"name": "r²SCAN with spin–orbit coupling", "program": "dft", "known_error": "In our tests on 11 semiconductors with no atom heavier than tellurium, r²SCAN's split-off energies were typically 5% under the measured ones (in Carrier and Wei, arXiv:cond-mat/0403409), while its gaps are usually too narrow, and its spin splittings have had only one test against measurement (Sakano et al., arXiv:1205.3005)."}, "notes": ["The bands, and so the gap, were made self-consistent with spin–orbit coupling, with no atom moved.", "The crystal has an inversion, which with time reversal keeps every level twofold, so no band's spins are split.", "Coordinates of k are in the reciprocal axes of the conventional cell.", "The remaining notes are on the crystal's structure and ground state.", "With spin–orbit coupling a gap in r²SCAN+rVV10 is usually too narrow, so it needn't be nearer the real one than the gap without."], "caution": "The crystal's structure or ground state is in some doubt; see the notes after the results.", "values": {"r²SCAN_gap_without_the_coupling_eV": 1.04, "r²SCAN_gap_with_the_coupling_eV": 0.92, "valence_top_at": "near k = (0.17, 0.21, −0.17)", "conduction_bottom_at": "near k = (0.29, 0.08, 0.08)", "valence_spin_splitting_meV": 0, "valence_spin_splitting_coefficient_α_eV_Å": 0, "conduction_spin_splitting_meV": 0, "conduction_spin_splitting_coefficient_α_eV_Å": 0}, "structure": {"cell": {"a": 7.555, "b": 10.783, "c": 11.995, "alpha": 103.02, "beta": 103.76, "gamma": 106.18}, "sites": [["C", "2i", 0.02, 0.1151, 0.194], ["C", "2i", 0.0306, 0.8983, 0.7041], ["C", "2i", 0.0442, 0.0645, 0.4982], ["C", "2i", 0.0993, 0.0852, 0.3909], ["C", "2i", 0.0944, 0.1867, 0.5942], ["C", "2i", 0.1422, 0.3381, 1.0023], ["C", "2i", 0.1778, 0.378, 0.7894], ["C", "2i", 0.2005, 0.113, 0.1873], ["C", "2i", 0.2403, 0.4415, 0.7107], ["C", "2i", 0.283, 0.0876, 0.3855], ["C", "2i", 0.3326, 0.1011, 0.2836], ["C", "2i", 0.3365, 0.5905, 0.7398], ["H", "2i", -0.0121, 0.2761, 0.9619], ["H", "2i", 0.0831, 0.8745, 0.8803], ["H", "2i", 0.1728, 0.9, 0.6995], ["H", "2i", 0.1717, 0.3915, 0.0973], ["H", "2i", 0.2336, 0.2763, 0.994], ["H", "2i", 0.2394, 0.1203, 0.107], ["H", "2i", 0.2302, 0.6411, 0.7452], ["H", "2i", 0.3849, 0.0778, 0.4608], ["H", "2i", 0.4493, 0.6311, 0.8282], ["H", "2i", 0.4017, 0.6148, 0.672], ["H", "2i", 0.4735, 0.1007, 0.2782], ["S", "2i", 0.0689, 0.2039, 0.7343], ["S", "2i", 0.2013, 0.3362, 0.572], ["S", "2i", 0.2061, 0.4701, 0.9342], ["I", "2i", 0.2664, 0.5574, 0.3864], ["I", "2i", 0.374, 0.7215, 0.2299], ["I", "2i", 0.4687, 0.8663, 0.0618]], "relaxed_in": "r²SCAN+rVV10", "starting_structure": "a measured one from the Crystallography Open Database"}, "ground_state": {"method": "r²SCAN+rVV10", "program": "dft", "energy_above_hull_meV_per_atom": 130, "magnetic_order": "none"}, "notes_on_the_results": {"notes": ["Without the coupling, neither edge is a threefold level that lies clear of the other bands, so no split-off energy is given.", "The remaining notes are on the crystal's structure and ground state.", "In our tests on crystals of molecules, so narrow a gap in r²SCAN+rVV10 was typically 25 to 40% narrower than HSE06's, which may itself be too narrow."]}, "run_times": {"this_property": ["r²SCAN single point, 2 runs (58 atoms): 5 s (12 k-points) and 49 s (60 k-points) on 16 vCPUs.", "r²SCAN single point with band energies, 3 runs (58 atoms, 12 k-points): from 19 s (bands at 30 k-points) to 56 s (bands at 84 k-points) on 16 vCPUs (Intel Xeon), summing to 1.8 min.", "r²SCAN+SOC single point with band energies (58 atoms, 12 k-points, with a search for the band edges over many further k-points): 23 s on 16 vCPUs (AMD EPYC).", "Together these used 49 vCPU-minutes."]}}